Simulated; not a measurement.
{"formula": "LiCo2P3O10", "space_group": "P2_1/m", "property": "electric field gradients and quadrupole couplings", "method": {"name": "r²SCAN+U (U = 2.3 eV on Co)", "program": "dft", "known_error": "In our tests on 74 crystals, none a known magnet or with a U, 83 quadrupole couplings lay typically 10% from the measured ones, but small ones can be far off, and in four salts with nearly degenerate d orbitals Fe's Mössbauer splittings were mostly 1.6 to 3 times too large."}, "notes": ["The gradients are for atoms at rest. Vzz is the tensor's principal value of largest size. A coupling is the size of eQVzz/h, for the isotope's tabulated quadrupole moment Q (Stone, IAEA, INDC(NDS)-0833, 2021). A site's number counts its element's sites in the structure's order.", "The gradients are those of the magnetic state, whose order, uneven filling of the orbitals or slight distortion can give a site a gradient or an asymmetry that the structure's symmetry forbids. Where it makes a site's atoms differ, the largest is given. An NQR line leaves out the hyperfine field of that order, which would split it.", "The remaining notes are on the crystal's structure and ground state.", "In our tests on oxides, the gap in r²SCAN with a U missed measured ones by 0.5 eV on average, and was about as often too wide as too narrow.", "r²SCAN+U can choose the wrong magnetic order, or give one to a crystal that really has none."], "caution": "The crystal's structure or ground state is in some doubt; see the notes after the results.", "values": {"sites": {"Li": {"Vzz_1e21_V_per_m2": 0.29, "asymmetry": 0.54, "isotope": "7Li", "quadrupole_coupling_size_MHz": 0.281, "highest_NQR_line_MHz": 0.147}, "Co": {"Vzz_1e21_V_per_m2": 8.92, "asymmetry": 0.38, "Vzz_axis": "at 63° to its shortest bond (to O)", "isotope": "59Co", "quadrupole_coupling_size_MHz": 90.6, "highest_NQR_line_MHz": 19.1}, "P1": {"Vzz_1e21_V_per_m2": -6.17, "asymmetry": 0.48}, "P2": {"Vzz_1e21_V_per_m2": 6.38, "asymmetry": 0.1}, "P3": {"Vzz_1e21_V_per_m2": 6.35, "asymmetry": 0.02}, "O1": {"Vzz_1e21_V_per_m2": 9.79, "asymmetry": 0.35, "isotope": "17O", "quadrupole_coupling_size_MHz": 6.06, "highest_NQR_line_MHz": 1.78}, "O2": {"Vzz_1e21_V_per_m2": 12.2, "asymmetry": 0.68, "isotope": "17O", "quadrupole_coupling_size_MHz": 7.55, "highest_NQR_line_MHz": 2.1}, "O3": {"Vzz_1e21_V_per_m2": 14.5, "asymmetry": 0.26, "isotope": "17O", "quadrupole_coupling_size_MHz": 8.96, "highest_NQR_line_MHz": 2.65}, "O4": {"Vzz_1e21_V_per_m2": 9.73, "asymmetry": 0.43, "isotope": "17O", "quadrupole_coupling_size_MHz": 6.02, "highest_NQR_line_MHz": 1.75}, "O5": {"Vzz_1e21_V_per_m2": 9.24, "asymmetry": 0.51, "isotope": "17O", "quadrupole_coupling_size_MHz": 5.72, "highest_NQR_line_MHz": 1.64}, "O6": {"Vzz_1e21_V_per_m2": 9.62, "asymmetry": 0.54, "isotope": "17O", "quadrupole_coupling_size_MHz": 5.96, "highest_NQR_line_MHz": 1.7}, "O7": {"Vzz_1e21_V_per_m2": 8.7, "asymmetry": 0.42, "isotope": "17O", "quadrupole_coupling_size_MHz": 5.39, "highest_NQR_line_MHz": 1.56}}}, "structure": {"cell": {"a": 4.595, "b": 8.486, "c": 9.008, "beta": 97.86}, "sites": [["Li", "2a", 0, 0, 0], ["Co", "4f", 0.0368, 0.0692, 0.3356], ["P", "2e", 0.3302, 0.25, 0.8226], ["P", "2e", 0.4593, 0.25, 0.1428], ["P", "2e", 0.6041, 0.25, 0.5376], ["O", "2e", 0.2997, 0.25, 0.447], ["O", "2e", 0.5534, 0.25, 0.975], ["O", "2e", 0.5645, 0.25, 0.7112], ["O", "2e", 0.7589, 0.25, 0.239], ["O", "4f", 0.158, 0.0997, 0.8142], ["O", "4f", 0.2252, 0.5995, 0.4834], ["O", "4f", 0.2838, 0.1005, 0.1562]], "relaxed_in": "r²SCAN+U (U = 2.3 eV on Co)", "starting_structure": "a measured one from the Crystallography Open Database"}, "ground_state": {"method": "r²SCAN+U", "program": "dft", "energy_above_hull_meV_per_atom": 0, "magnetic_order": "antiferromagnetic"}, "notes_on_the_results": {"notes": ["By Löwdin's projections, Co's d orbitals hold 7.19 electrons, and dxy + dx²−y² − (dxz + dyz)/2 − dz² is +0.28, with z along the axis of Vzz. These counts move charge from anions to cations, so they compare only between sites with like neighbours, and to about 0.03 electron. A positive imbalance makes Vzz more positive, but uneven p orbitals, which aren't counted, often outweigh it.", "The remaining notes are on the crystal's structure and ground state.", "The electrons with a U may settle in several states, and this is the lowest that a search found in this cell."]}, "run_times": {"this_property": ["r²SCAN+U single point with electric field gradients (64 atoms, 60 k-points, spin-polarised): 2.8 min on 16 vCPUs (AMD EPYC).", "r²SCAN+U single point (64 atoms, 60 k-points, spin-polarised): 4.3 min on 16 vCPUs (AMD EPYC).", "Together these used 1.9 vCPU-hours."]}}